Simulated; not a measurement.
{"property": "core-level binding energies and their shifts (XPS)", "surface": "hydroxylated rutile SnO₂(110), with 4.7 terminal OH and 4.7 bridging OH per nm²", "species": "What this step leaves on the surface.", "step": "First ligand exchange, on hydroxylated rutile SnO₂(110), with 4.7 terminal OH and 4.7 bridging OH per nm²: HfCl₄ binds at O–H and loses Cl as HCl", "equation": "O–H* + HfCl₄ → O–HfCl₃* + HCl", "notation": "A star marks what is bound to the surface.", "molecules": ["HfCl₄, hafnium tetrachloride", "HCl, hydrogen chloride"], "structure_from": "r²SCAN+rVV10 in our DFT code relaxed it, after a search with a learned potential. In that functional the step's energy is -0.77 eV, where a negative one is downhill. That doesn't show that the step occurs, and the product may have lower forms.", "series": ["Core levels after a step on several surfaces: HfCl₄ binds at X–H and loses Cl as HCl, changing the surface", "Core levels after a step on hydroxylated rutile SnO₂(110), with 4.7 terminal OH and 4.7 bridging OH per nm²: MCl₄ binds at O–H and loses Cl as HCl, changing the central atom M", "Core levels after a step on hydroxylated rutile SnO₂(110), with 4.7 terminal OH and 4.7 bridging OH per nm²: HfL₄ binds at O–H and loses L as HL, changing the ligand L"], "slab": "The slab was cut from the bulk crystal, with 4 trilayers, of which the lowest 2 are held. Water was split on it, at places that were sought with the learned potential PET-MAD and ranked in r²SCAN+rVV10. Its back has the same ending, which is held too. Here its cell has 108 O, 48 Sn, 23 H, Hf and 3 Cl in all, on 1.29 nm², which makes 0.78 of the added species per nm². Binding on this face changes with the number of layers. On the bare slab, split water is bound about 0.1 eV (6%) more weakly than with five or six.", "definition": "A binding energy is the energy that takes one electron out of that atom's core shell, with the other electrons relaxed and the nuclei held, as in the main line of an X-ray photoelectron spectrum (XPS). It counts from the clean face's vacuum level, with the substrate's own lines held where they are on the clean face, as spectra are aligned in practice. A measured spectrum counts from the sample's Fermi level, and so lies several eV lower, so it's the distances between the lines here, the substrate's included, that compare with one. A shift is this line less the other, so that a positive one is a higher binding energy. Its initial-state part is the change in the depth of the shell's Kohn–Sham level without a hole, and its final-state part is the rest, which is negative where the hole is better screened. Satellites, multiplets and vibrations are left out.", "method": "Plane-wave PAW DFT in VASP 6.6.1, in r²SCAN, HSE06 and PBEsol, all on that one structure, with a cutoff of 450 eV, real-space projectors, Gaussian smearing of 0.05 eV, the Γ point, and the Coulomb kernel cut off across the vacuum. The PAW files are O, Sn_d, H, Hf_sv_GW and Cl_GW. Each energy is the difference of two self-consistent total energies, with and without the hole (ΔSCF). The hole is spherical and has no spin, and the rest of the core is frozen. The runs have no spin. The electron leaves the slab. Our own classical correction turns the thin slab, with a hole in every cell, into a thick solid with one hole. It treats the hole as a charge in a layered dielectric (after Komsa and Pasquarello, Phys. Rev. Lett. 110, 095505, 2013), whose permittivity is the slab's own answer to a field in r²SCAN. With a hole the bands' fillings are held, with few or no empty bands, so VASP's warnings of too few bands and of their order are expected. The energy is minimised until a step gains under 3 meV, or for at most 16 steps (twice, if those still gain over 30), in PBEsol from the ground state's orbitals, and then in each other functional from the last one's. That aims at the state which grows out of the ground state, though where the hole pulls an empty level down, electrons can drift into it. Charges are Bader's, from critic2, and count the hole's own. They're only a rough guide to a shift, since a hole makes its atom's basin swell, and the border between two atoms of one element moves easily. So a species' gain of Bader electrons overstates what the hole draws from the slab, most of all where its atom is bonded to the surface. A bond here is a distance within about 0.4 Å of the sum of two covalent radii.", "scale": "The calculation gives only differences, so each functional is made to match one measured line of each element, which no shift depends on: Hf 4f7/2 at 14.2 eV from the Fermi level in hafnium (as given by the X-Ray Data Booklet), with HSE06 made to match r²SCAN on HfCl4 gas instead; Cl 2p3/2 at 207.39 eV in HCl gas (as given by Beach, 1985); O 1s at 539.9 eV in H2O gas (as given by Ozaki et al., 2016); Sn 3d5/2 at 484.9 eV from the Fermi level in white tin (as given by the X-Ray Data Booklet), with HSE06 made to match r²SCAN on SnMe4 gas instead. ", "known_errors": "Our lab check was on OH, water and small molecules on oxides, half of them on TiO₂. r²SCAN missed 14 measured shifts between two lines of one element in one sample by 0.30 eV on average, or 11% of their mean size (HSE06 by 0.31 eV and PBEsol by 0.29 eV), and by 1.1 at most, and had the right sign in 14 of the 14 of 0.2 eV or more. It missed 4 distances between lines of unlike elements by 0.34 eV on average, or 0.16% (HSE06 by 0.26 eV and PBEsol by 0.53 eV), and by 0.5 at most. That met our own marks. It had no case like this one, with such a species on this sort of substrate, so these values' errors may be larger. A transition metal's own line in a compound is less sure: r²SCAN missed 6 measured shifts of Ti, Cr, Fe and Co between gases by 0.45 eV on average, or 18% (HSE06 by 0.30 eV). The scale of Hf and Sn is set in a metallic crystal, and carries over to other materials less well. On such scales r²SCAN's binding energies of gases were off from measurements by -0.1 to +0.1 eV for Sn, -1.2 to -0.3 eV for Ti, -1.1 to -0.3 eV for Cr, +0.3 to +0.4 eV for Fe and +0.2 to +0.9 eV for Co (at most 0.3%), and no other element was tested. A distance between such a line and another element's has that error too, and shifts between like compounds should be surer. On the molecules by which we chose the PAW files, r²SCAN's shifts differed on average from those of all-electron PySCF, whose whole core relaxes, by 0.04 eV for Hf (2%; 3 molecules; 0.25 eV in the final-state part alone), 0.09 eV for Cl (3%; 7 molecules; 0.03 eV in the final-state part alone), 0.03 eV for O (2%; 8 molecules; 0.05 eV in the final-state part alone) and 0.03 eV for Sn (1%; 5 molecules; 0.17 eV in the final-state part alone). In tests on a few insulators and semiconductors, a line moved by 0.03 eV on average and 0.16 at most with the holes twice as far apart, at the same coverage (21 holes, in PBEsol); by 0.03 eV on average and 0.10 at most with a thicker slab (9 holes, in PBEsol); by 0.01 eV on average and 0.08 at most with a finer k-mesh (15 holes, in PBEsol); by 0.03 eV on average and 0.13 at most with a cutoff of 600 eV and exact projectors (9 holes, in r²SCAN). Between our thin slabs of one compound, the distance of the substrate's own lines from each other varies by up to about 0.4 eV (0.7 in SrTiO₃). No shift of a surface species from a free molecule was checked against measurements, and such a one also has the error of the face's vacuum level. The lines are for this coverage, and include the field of the species in the other cells. In three PBEsol tests outside metals, a quarter of the coverage moved a line by 0.14 to 0.37 eV, or 14 to 27% of the species' change to the vacuum level. A line also depends on its structure: bonds 0.02 Å shorter moved one molecule's Hf 4f by 0.22 eV.", "substrate": {"about": "Its own lines are of a hole on one atom near the clean slab's middle, which is only 7 Å under its outermost atoms, moved by their initial-state shifts to the mean of that element's atoms there.", "binding_energy_eV": {"Sn 3d5/2": {"r²SCAN": 492.1, "HSE06": 492.29, "PBEsol": 491.76}, "O 1s": {"r²SCAN": 536.0, "HSE06": 536.03, "PBEsol": 535.94}}, "electronic_permittivity_in_the_slab's_middle_in_r²SCAN": 3.9, "change_of_the_vacuum_level_from_the_clean_face's_in_r²SCAN_eV": 0.82}, "lines": [{"line": "Hf 4f7/2", "atom": "Hf1", "which_is": "Hf in Cl3Hf, bonded to 3 Cl, and to 2 O of the surface", "atoms_like_it_with_itself": 1, "bond_lengths_ang": {"Cl": [2.32, 2.44, 2.49], "surface O": [1.89, 2.15]}, "height_over_the_clean_face's_outermost_heavy_atom_ang": 1.4, "binding_energy_eV": {"r²SCAN": 21.99, "HSE06": 22.01, "PBEsol": 21.53}, "shifts": [{"from": "free HfCl4's Hf bonded to 4 Cl", "eV": {"r²SCAN": -2.28, "HSE06": -2.26, "PBEsol": -2.36}, "initial-state_part_in_r²SCAN_eV": -1.31, "final-state_part_in_r²SCAN_eV": -0.97}], "in_r²SCAN": {"bader_charge_without_and_with_the_hole_e": [2.46, 2.52], "species'_gain_of_bader_electrons_with_the_hole": 0.4, "correction_for_the_hole's_images_already_included_eV": 3.35}}, {"line": "Cl 2p3/2", "atom": "Cl2", "which_is": "Cl in Cl3Hf, bonded to Hf", "atoms_like_it_with_itself": 3, "bond_lengths_ang": {"Hf": [2.44]}, "hydrogen_bonds": ["accepted from O, 2.10 Å from the H"], "height_over_the_clean_face's_outermost_heavy_atom_ang": 2.2, "binding_energy_eV": {"r²SCAN": 203.79, "HSE06": 203.83, "PBEsol": 203.76}, "shifts": [{"from": "free HfCl4's Cl bonded to Hf", "eV": {"r²SCAN": -2.34, "HSE06": -2.32, "PBEsol": -2.38}, "initial-state_part_in_r²SCAN_eV": -1.35, "final-state_part_in_r²SCAN_eV": -0.99}], "in_r²SCAN": {"bader_charge_without_and_with_the_hole_e": [-0.67, 0.07], "species'_gain_of_bader_electrons_with_the_hole": 0.19, "range_of_the_like_atoms'_initial-state_shifts_from_this_one_eV": [-0.04, 0.22], "correction_for_the_hole's_images_already_included_eV": 3.42}}, {"line": "O 1s", "atom": "O3", "which_is": "surface O bonded to H and Sn, and to Hf of the species", "atoms_like_it_with_itself": 1, "bond_lengths_ang": {"H": [0.97], "Sn": [2.08], "species Hf": [2.15]}, "height_over_the_clean_face's_outermost_heavy_atom_ang": 0.1, "binding_energy_eV": {"r²SCAN": 537.41, "HSE06": 537.43, "PBEsol": 537.25}, "shifts": [{"from": "the substrate's own line", "eV": {"r²SCAN": 1.41, "HSE06": 1.4, "PBEsol": 1.31}, "initial-state_part_in_r²SCAN_eV": 0.42, "final-state_part_in_r²SCAN_eV": 0.99}], "in_r²SCAN": {"bader_charge_without_and_with_the_hole_e": [-1.29, null], "correction_for_the_hole's_images_already_included_eV": 3.17}}, {"line": "O 1s", "atom": "O4", "which_is": "surface O bonded to Sn, and to Hf of the species", "atoms_like_it_with_itself": 1, "bond_lengths_ang": {"Sn": [1.98], "species Hf": [1.89]}, "height_over_the_clean_face's_outermost_heavy_atom_ang": 0.0, "binding_energy_eV": {"r²SCAN": 535.2, "HSE06": 535.19, "PBEsol": 535.22}, "shifts": [{"from": "the substrate's own line", "eV": {"r²SCAN": -0.8, "HSE06": -0.84, "PBEsol": -0.72}, "initial-state_part_in_r²SCAN_eV": -1.02, "final-state_part_in_r²SCAN_eV": 0.22}], "in_r²SCAN": {"bader_charge_without_and_with_the_hole_e": [-1.21, -0.74], "correction_for_the_hole's_images_already_included_eV": 3.21}}], "agreement_of_the_functionals": {"shifts_whose_sign_they_agree_on": 4, "shifts_whose_sign_they_disagree_on": 0, "their_mean_span": "0.09 eV, or 5% of the shifts' mean size"}, "clean_face's_top_atoms'_binding_energies_in_r²SCAN_eV": ["O bonded to H and Sn, 0.0 Å deep: 536.67", "O bonded to H and 2 Sn, 0.7 Å deep: 537.29", "O bonded to 3 Sn, 1.8 Å deep: 536.32", "O bonded to 3 Sn, 2.2 Å deep: 536.01", "O bonded to 3 Sn, 3.3 Å deep: 536.24"], "structure": {"about": "In Å, with z along the outward normal. The atoms with lines are numbered, and the rest of the species and the slab's nearest atoms follow.", "cell_ang": [[11.709, 0.0, 0.0], [4.018, 10.997, 0.0], [0.0, 0.0, 28.0]], "atoms": ["Hf1 0.00 0.00 0.00", "Cl2 0.37 2.29 0.75", "O3 -1.06 -1.33 -1.32", "O4 1.24 0.31 -1.39", "Cl -2.38 0.37 0.66", "Cl 1.01 -1.42 1.53", "H -1.89 -1.68 -0.96", "Sn 1.49 0.36 -3.35", "H -2.88 1.01 -1.19", "Sn -1.11 -1.47 -3.40", "H -0.19 2.88 -1.19", "O -0.60 0.53 -3.49", "O 0.94 -1.65 -3.38", "H 3.45 2.06 -0.88", "O -1.68 -3.46 -3.27", "O 3.57 0.22 -3.24", "O -3.15 -1.27 -3.49", "O -3.07 1.31 -2.12", "O 2.01 2.35 -3.51", "O -0.44 3.14 -2.11", "O -3.95 -2.77 -1.40", "O 3.89 2.74 -1.41"]}, "run_times": ["the ground state of a slab in VASP, in PBEsol and then r²SCAN and then HSE06, with its answer to a field (183 atoms): 8,117 s on 16 vCPUs (AMD EPYC).", "a core hole of a slab in VASP, in PBEsol and then r²SCAN and then HSE06, 4 runs (183 atoms): 3,552 to 5,640 s each on 16 vCPUs (AMD EPYC, Intel Xeon)."]}